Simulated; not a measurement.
{"formula": "InAs", "space_group": "F-43m", "property": "point defect", "of": {"defect": "S on As's site"}, "method": {"name": "HSE06 supercell at one k-point, with the atoms relaxed from where r²SCAN+rVV10 left them after a search in PBEsol, and corrected for its size, with r²SCAN+rVV10's changes of energy in a larger supercell of 128 atoms", "program": "VASP 6.6.1, with our DFT code for the band gap and the permittivities, and pydefect 0.10.1 for the correction", "known_error": "Twenty donors' levels were 0.13 eV from measured ones on average, but the eight deeper than 0.1 eV were 0.3 off and the worst 1.2; those tests had no larger supercell and no relaxation in the hybrid. This method failed a later check on impurities in Ge, which was that check's only host with a gap under 1 eV. It missed 9 of 19 measured levels, and we allowed at most a fifth. With each missed one put at a band edge, it was off by 31% of the gap on average, and a guess of mid-gap by 24%. That leaves out 11 more, which it hadn't settled or hadn't been run for."}, "notes": ["Charges from +1 to −1 were calculated, in a supercell of 54 atoms whose images lie 12.9 Å apart. There, at one mean-value k-point, away from Γ, VASP relaxed nine defect structures with PBEsol, and then, with r²SCAN+rVV10, the best at each charge that the defect held. A relaxation stops, often at its first step in the second functional, once it is predicted to gain under 4 meV more in the first or 8 meV in the second, and that gain is counted. One that runs out of steps may have up to 50 meV left. The size correction (after Kumagai and Oba) uses a static permittivity of 14.9, from our DFT code's perturbation theory with r²SCAN. That functional gives this crystal a direct gap of only 0.15 eV, so the permittivity is a rough one, from a coarse k-mesh that avoids the points of high symmetry.", "A shallow level's depth isn't the hybrid's own, since the model takes its mass and permittivity from the study in r²SCAN."], "caution": "Some of these results are doubtful; see the notes after them.", "values": {"host_band_gap_eV": 0.43, "stable_charges": [1, 0], "further_charges_may_be_stable": true, "transition_levels": [{"charges": "+1/0", "above_valence_band_eV": 0.43, "below_conduction_band_eV": 0.0, "kind": "shallow donor"}]}, "structure": {"cell": {"a": 6.082}, "sites": [["In", "4a", 0, 0, 0], ["As", "4c", 0.25, 0.25, 0.25]], "relaxed_in": "r²SCAN+rVV10", "starting_structure": "a measured one from the Crystallography Open Database"}, "ground_state": {"method": "r²SCAN+rVV10", "program": "our DFT code", "energy_above_hull_meV_per_atom": 0, "magnetic_order": "none"}, "notes_on_the_results": {"notes": ["VASP then relaxed the perfect cell and three of the defect's structures in HSE06, on the same lattice but without dispersion forces. The perfect cell's atoms hardly moved. The valence-band top is the perfect cell's highest level, moved by r²SCAN's step from its k-point to the true top, and the gap of 0.4 eV is HSE06's by our DFT code.", "With r²SCAN+rVV10, VASP also relaxed the states that are stable or nearly so in a larger supercell, of 128 atoms whose images lie 17.2 Å apart, and corrected them likewise. That changed their energies by −0.02 eV at +1. HSE06 wasn't run in that cell, and its energies at those charges are given the same changes.", "As the Fermi level rises through the gap, the defect's charge goes from +1 to 0. (+1/0) is shallow: no deeper state of its electron was found, and a hydrogen-like model with a calculated band mass of 0.046 free-electron masses binds it by under 0.01 eV. No negative state was found to be stable in the gap.", "Counting from the valence-band top, the study from r²SCAN+rVV10's energies, in the same gap, has (+1/0) shallow, under 0.01 eV from the conduction-band bottom by a hydrogen-like model.", "At a charge of +1, it has 4 In at 2.64 to 2.69 Å, where As had 4 In at 2.63 Å.", "The defect's own relaxation in HSE06 gained 0.00 eV at +1, 0.00 eV at 0 and 0.00 eV at −1.", "At a charge of −1 the extra electrons spread widely from each of the search's usual starting structures that settled in PBEsol, whose conduction band lies too low. So three distorted starting structures were relaxed again at a k-point where that band lies 0.63 eV higher. The lowest structure that kept those electrons localised wasn't the best at that charge back at the usual k-point. A DX centre isn't ruled out.", "With so narrow a gap in r²SCAN the bands are far from parabolic, so the band mass is rough, and so is a shallow level's depth. Only the nearest neighbours are listed, so longer bonds may be left out.", "The functionals r²SCAN+rVV10, HSE06 and DD-RSH-CAM agree that this defect can turn positive (a donor level), and that it is stable at a charge of +1 and 0. A level counts here however deep it is, and needn't dope the crystal. Further charges may be stable in each. The one level that can be compared is (+1/0): r²SCAN+rVV10, HSE06 and DD-RSH-CAM make it shallow by the same hydrogen-like model, and differ by 2% of the gap. These results aren't independent: each hybrid starts from r²SCAN+rVV10's structures and spins and tries no other charge, and r²SCAN+rVV10 takes HSE06's band edges.", "The remaining notes are on the crystal's structure and ground state.", "In r²SCAN+rVV10, a gap as narrow as this crystal's is often half the real one, or less."]}, "run_times": {"this_property": ["Our DFT code, r²SCAN single point, 2 runs (2 atoms): 2 s (6×6×6 k-mesh) and 6 s (9×9×9 k-mesh) on 4 vCPUs (AMD EPYC 9R45).", "Our DFT code, r²SCAN single point with band energies, 4 runs (2 atoms, 7×7×7 k-mesh): from 3 s (bands at 2 k-points) to 5 s (bands at 4 k-points) on 4 vCPUs, summing to 16 s.", "Our DFT code, HSE06 single point with band energies, 2 runs (2 atoms, 7×7×7 k-mesh): 5 s (bands at 1 k-point) and 17 s (bands at 2 k-points) on 16 vCPUs (AMD EPYC).", "Our DFT code, r²SCAN DFPT permittivity and Born charges with their ground state (2 atoms, 5×5×5 k-mesh): 16 s on 4 vCPUs (Intel Xeon Platinum 8488C).", "Our DFT code, r²SCAN DFPT Γ-point phonons with their ground state (2 atoms, 5×5×5 k-mesh): 31 s on 4 vCPUs (Intel Xeon Platinum 8259CL).", "pydefect, finite-size charge corrections, 14 runs: 2 to 4 s each on 4 vCPUs, summing to 35 s.", "Its runs, timed or not, include those on the perfect crystal, and the semilocal search for the defect's structures."]}}